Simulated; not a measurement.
{"formula": "LuNbO4", "space_group": "P2/c", "property": "point defect", "of": {"defect": "O vacancy", "site": ["O", "4g", 0.2605, 0.4403, 0.9799]}, "method": {"name": "DD-RSH-CAM supercell at one k-point, with the atoms held where r²SCAN left them after a search in PBEsol, and corrected for its size", "program": "VASP 6.6.1, with our DFT code for the band gap and the permittivities, and pydefect 0.10.1 for the correction", "known_error": "Seven anion vacancies' levels were 0.2 eV from measured ones on average."}, "notes": ["VASP then ran DD-RSH-CAM on three of the defect's structures and on the perfect cell, with the atoms held. Those are the states that were stable in r²SCAN or might become so, and the hybrid hasn't tested any other charge. The valence-band top is the perfect cell's highest level, moved by r²SCAN's step from its k-point to the true top, and the gap of 6.0 eV is DD-RSH-CAM's by our DFT code. DD-RSH-CAM's share of exact exchange falls from 100% at short range to 21% at long range, which is the inverse of the crystal's electronic permittivity, and is half way between at 0.3 Å. Where a band edge is made of d levels whose shell isn't full, DD-RSH-CAM's gap can be far too wide: by 1 to 3 eV in the monoxides from MnO to NiO (Liu et al., 2020, J. Phys.: Condens. Matter 32, 015502). In our tests it is 0.7 eV too wide in TiO₂, whose shell is empty, and in LiCoO₂, whose cobalt has no moment, it is 6.5 eV where HSE06 gives 4.2.", "The remaining notes are on the crystal's structure and ground state.", "In a wide-gap oxide of Ti, V, Nb, Ta, Mo or W, the gap in r²SCAN is typically 0 to 15% below the measured edge of absorption, by our tests."], "caution": "Some of these results are doubtful; see the notes after them.", "structure": {"cell": {"a": 5.051, "b": 5.358, "c": 5.246, "beta": 95.29}, "sites": [["Lu", "2e", 0, 0.2409, 0.25], ["Nb", "2f", 0.5, 0.7088, 0.25], ["O", "4g", 0.2503, 0.0744, 0.5891], ["O", "4g", 0.2605, 0.4403, 0.9799]], "relaxed_in": "r²SCAN", "starting_structure": "a calculated one from the Materials Project"}, "values": {"host_band_gap_eV": 6.02, "stable_charges": [2, 1, 0], "further_charges_may_be_stable": true, "transition_levels": [{"charges": "+2/+1", "above_valence_band_eV": 4.23, "below_conduction_band_eV": 1.79}, {"charges": "+1/0", "above_valence_band_eV": 4.43, "below_conduction_band_eV": 1.59}]}, "ground_state": {"method": "r²SCAN", "program": "our DFT code", "energy_above_hull_meV_per_atom": 0, "magnetic_order": "none"}, "notes_on_the_results": {"notes": ["Charges from +2 to 0 were calculated, in a supercell of 96 atoms whose images lie 10.7 Å apart. There, at one mean-value k-point, away from Γ, VASP relaxed seven defect structures with PBEsol, and then, with r²SCAN, the best at each charge that the defect held. A relaxation stops, often at its first step in the second functional, once it is predicted to gain under 4 meV more in the first or 8 meV in the second, and that gain is counted. One that runs out of steps may have up to 50 meV left. The size correction (after Kumagai and Oba) uses a static permittivity of 15 to 23 by axis. Of two sites it is on the one that is lowest at a charge of +2, by 0.44 eV in PBEsol. Its other charges were started only there, and on another site its levels may differ.", "As the Fermi level rises through the gap, the defect's charge goes from +2 to +1, then 0. (+2/+1) lies 4.23 eV above the valence-band top and 1.79 eV below the conduction-band bottom. (+1/0) lies 4.43 eV above the valence-band top and 1.59 eV below the conduction-band bottom. No negative state was found to be stable in the gap.", "Counting from the valence-band top, the study from r²SCAN's energies, in HSE06's gap of 5.0 eV, has (+2/+1) at 3.57 eV; (+1/0) at 3.65 eV. That puts (+2/+1) 1.41 eV and (+1/0) 1.32 eV below HSE06's conduction-band bottom.", "At a charge of +2, its 2 nearest Nb (at first 1.96 to 2.29 Å away) move by 0.1 to 0.4 Å outwards, and its nearest Lu (at first 2.29 Å away) moves about 0.15 Å outwards. At a charge of +1, with one unpaired electron and 80% of the atoms' spin on one Nb, its 2 nearest Nb (at first 1.96 to 2.29 Å away) move about 0.1 Å outwards, and its nearest Lu (at first 2.29 Å away) moves about 0.1 Å outwards. At a charge of 0, its 2 nearest Nb (at first 1.96 to 2.29 Å away) move about 0.05 Å inwards, and its nearest Lu (at first 2.29 Å away) moves about 0.05 Å outwards.", "No run was made at a negative charge, since the search stops where PBEsol shows no level of the defect's own for more electrons, so such a state isn't ruled out.", "The charge +1 is stable by only 0.10 eV, which is within this method's error, so it may not be stable at all.", "Another form of this crystal is 5 meV per atom lower, so this one may be unstable to a distortion that this supercell can't hold."]}, "run_times": {"this_property": ["Our DFT code, r²SCAN DFPT permittivity and Born charges with their ground state (12 atoms, 72 k-points, further k-points of its own for the field's response): 12 s on 16 vCPUs (AMD EPYC).", "Our DFT code, RPA@r²SCAN dielectric matrix at one q-point with its ground state (12 atoms, 4 k-points, 1,269 empty bands, 150 eV screening cutoff): 16 s on 16 vCPUs (AMD EPYC).", "Our DFT code, DD-RSH-CAM single point (12 atoms, 40 k-points): 34 s on 16 vCPUs (Intel Xeon).", "Our DFT code, DD-RSH-CAM's screened stand-in single point with band energies (12 atoms, 40 k-points, bands at 3 k-points): 67 s on 16 vCPUs (AMD EPYC).", "Our DFT code, r²SCAN single point (12 atoms, 72 k-points): 8 s on 4 vCPUs (Intel Xeon).", "Our DFT code, HSE06 single point with band energies (12 atoms, 40 k-points, bands at 3 k-points): 52 s on 16 vCPUs (AMD EPYC).", "Our DFT code, r²SCAN single point with band energies (12 atoms, 160 k-points, bands at 4 k-points): 13 s on 4 vCPUs (Intel Xeon).", "Our DFT code, r²SCAN DFPT Γ-point phonons, permittivity and Born charges with their ground state (12 atoms, 72 k-points, further k-points of its own for the field's response): 25 s on 16 vCPUs (AMD EPYC).", "pydefect, finite-size charge corrections, 9 runs: 2 to 3 s each on 4 vCPUs, summing to 20 s.", "Its runs, timed or not, include those on the perfect crystal, and the semilocal search for the defect's structures."]}}